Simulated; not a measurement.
{"formula": "NiS2", "space_group": "Pa-3", "property": "refractive index and optical absorption", "method": {"name": "r²SCAN by independent particles, moved to HSE06's gap, without excitons, local fields, phonons or spin–orbit coupling", "program": "dft", "known_error": "We have no test on magnets, and in our tests on 54 other crystals with direct gaps over 1.2 eV, it missed the refractive index measured below the gap by 3% on average."}, "notes": ["HSE06 can open a false gap in a magnetic chalcogenide, pnictide or intermetallic compound of V, Cr, Fe, Co or Ni that is really a metal, or make a real gap far too wide: in one of our tests three times the measured one.", "The onsets share the error of HSE06's gap. In our tests on 44 magnetic insulators of 3d metals, HSE06 missed the measured gap, mostly an edge of absorption, by 0.7 eV on average, and was usually too wide.", "The remaining notes are on the crystal's structure and ground state.", "r²SCAN's large moments can open a gap in a chalcogenide or pnictide of Fe, Co or Ni that is really a metal, as FeSe is, though a real gap may also be over twice as wide.", "r²SCAN can choose the wrong magnetic order, or give one to a crystal that really has none."], "caution": "Some of these results are doubtful; see the notes after them.", "structure": {"cell": {"a": 5.695}, "sites": [["Ni", "4a", 0, 0, 0], ["S", "8c", 0.3953, 0.3953, 0.3953]], "relaxed_in": "r²SCAN", "starting_structure": "a measured one from the Crystallography Open Database"}, "values": {"refractive_index_at_long_wavelengths": 2.99, "electronic_permittivity": 8.92, "refractive_index_at_589_nm": 3.31, "abbe_number": null, "onset_of_direct_absorption_at_1_per_μm_eV": 2.55, "onset_above_band_gap_eV": 0.3, "onset_of_direct_absorption_at_10_per_μm_eV": 2.86, "direct_absorption_at_589_nm_per_μm": 0, "efficiency_of_an_ideal_solar_cell_0.5_μm_thick_by_direct_absorption_percent": 9.7}, "ground_state": {"method": "r²SCAN", "program": "dft", "energy_above_hull_meV_per_atom": 0, "magnetic_order": "antiferromagnetic"}, "notes_on_the_results": {"notes": ["Every transition is moved up by 1.67 eV, which makes the least direct gap 2.49 eV, as in HSE06. The band gap in HSE06 is 2.25 eV, and without phonons nothing is absorbed between the two.", "The transition across r²SCAN's least direct gap is weak: its Kane energy 2|p|²/m is 0.03 eV, as a mean over polarisations. That is summed over the 2 transitions within about 0.03 eV of the lowest. The first transition at that point whose mean Kane energy is 1 eV or more lies 0.54 eV higher.", "The polarisations' onsets lie close together: their spread, from where one reaches 1 per μm to where all do, is 0.02 eV.", "Up to 9 eV, the mean ε₂, smoothed, has peaks of 16 at 3.6 eV, 9.8 at 5.0 eV and 7.9 at 7.6 eV.", "The mean index rises by 0.4235 from 656 to 486 nm, for an Abbe number of 5.4, which doesn't count, since the crystal absorbs at or near those wavelengths.", "Sunlight (AM1.5G) offers 9.7 mA/cm² above the band gap of 2.25 eV, of which a film 500 nm thick on a mirror, with no reflection at its front, absorbs 5.4. With only the radiative loss of a perfect absorber with that gap, a film's efficiency would be 9.7%. That is as uncertain as the absorption near the edge.", "The shift exceeds the gap that it corrects, so the strength of the absorption near the edge is uncertain. Where that absorption is strong, the index is uncertain too, even at long wavelengths. In a magnet one shift for all transitions is crude, and those within an ion's own shell, which colour many such crystals, are missing. Its magnetic order, with its orbitals, has less symmetry than the given structure, and so adds to any difference between polarisations. Domains, or warmth, would average that part out.", "The order of its spins splits polarisations that the given structure makes alike, so the spread of the onsets is unsure, and the birefringence may owe something to that order.", "The remaining notes are on the crystal's structure and ground state.", "Learned potentials relaxed some other structures of this formula and put them higher, and DFT didn't calculate them, so one may still be lower."]}, "run_times": {"this_property": ["HSE06 single point with band energies (24 atoms, 3×3×3 k-mesh, bands at 4 k-points, spin-polarised): 3.5 min on 16 vCPUs (AMD EPYC).", "r²SCAN single point with independent-particle optics, 2 runs (24 atoms, 6×6×6 k-mesh, spin-polarised): 71 s (1 k-point for the optics, 72 empty bands) and 17 min (117 empty bands) on 16 vCPUs.", "Together these used 5.8 vCPU-hours."]}}